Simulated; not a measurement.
{"formula": "FeScF6", "space_group": "R-3", "property": "magnetic ordering temperature, exchange couplings and magnons", "method": {"name": "r²SCAN+U (U = 2.5 eV on Fe) fit to collinear orders' energies, with a classical Monte Carlo", "program": "The DFT code and UppASD 6.0.2", "known_error": "On oxides and fluorides with a U it was mostly too low, and came within a quarter of the measured ordering temperature for 7 of 9 in our first test but only 1 of 11 in a second, where it gave 0.1 to 2 times the measured one, and it was far too high for a ferromagnetic iodide."}, "notes": ["The couplings are from the energies of collinear orders, with the relaxed crystal held. 18 runs were made, in cells of up to 32 atoms. The k-meshes have 24 to 49 points.", "The magnons are from linear spin-wave theory without anisotropy.", "The Curie–Weiss temperature is much rougher than an ordering temperature, and can have the wrong sign where couplings compete.", "A coupling's neighbours are the number of such pairs that an atom of its first site has, on average.", "With the same couplings, quantum spins S would have mean-field and Curie–Weiss temperatures (S + 1)/S times as large as these classical ones.", "With a U the couplings and magnons may still be too strong. Classical spins order too low, which can hide that in the temperature.", "The remaining notes are on the crystal's structure and ground state.", "In our tests on five chlorides and bromides, the gap in r²SCAN with a U was up to 1.5 eV too narrow. We have tested no fluoride, whose gap may be several eV too narrow.", "r²SCAN+U can choose the wrong magnetic order, or give one to a crystal that really has none."], "values": {"neel_temperature_K": 5.7, "mean_field_temperature_K": 7.1, "curie_weiss_temperature_K": -9.0, "model_keeps_the_order": true, "magnon_bandwidth_meV": 0.84, "fastest_magnon_speed_km_per_s": 0.58, "mean_spins_with_what_they_induce_μB": {"Fe": 5.0}, "chief_couplings": [{"pair": "Fe–Fe", "distance_Å": 5.32, "neighbours": 6, "spins": "parallel", "J_meV": -0.04}, {"pair": "Fe–Fe", "distance_Å": 5.51, "neighbours": 6, "spins": "opposed", "J_meV": -0.06}, {"pair": "Fe–Fe", "distance_Å": 7.66, "neighbours": 6, "spins": "opposed", "J_meV": -0.28}]}, "structure": {"cell": {"a": 5.321, "c": 13.724}, "sites": [["Fe", "3a", 0, 0, 0], ["Sc", "3b", 0, 0, 0.5], ["F", "18f", 0.0076, 0.4121, 0.7483]], "relaxed_in": "r²SCAN+U (U = 2.5 eV on Fe)", "starting_structure": "a calculated one, made by putting other elements into a structure from the Materials Project or the Crystallography Open Database and relaxing it with the learned potential PET-OMat"}, "ground_state": {"method": "r²SCAN+U", "program": "dft", "energy_above_hull_meV_per_atom": 8, "magnetic_order": "antiferromagnetic"}, "notes_on_the_results": {"notes": ["They are fitted to E = −Σ J e·e over pairs of unit vectors, so a positive J favours parallel spins. There are 6 couplings, out to 9.3 Å, which take in those of longer bonds. Of the couplings, 3 are too small to tell from none, and taken as none. The fit misses the energies by 0.00 meV per spin, where those energies span 2.1 meV per spin.", "All of one atom's couplings add up to: Fe +1.85 meV. In such a sum each counts as positive where it favours this order. In the model, parallel spins lie 2.1 meV per spin above this order, with the structure held.", "In the model this order is stable against every small turn, so no spiral, canting or other order lies lower."]}, "run_times": {"this_property": ["r²SCAN+U single point, 2 runs (16 atoms, 49 k-points, spin-polarised): 10 to 11 s each on 4 vCPUs (AMD EPYC).", "r²SCAN+U single point, 16 runs (spin-polarised): from 7 s (16 atoms, 48 k-points) to 26 s (32 atoms, 24 k-points) on 16 vCPUs, summing to 3.4 min.", "UppASD, classical Heisenberg Monte Carlo temperature scan with the model's ground state and spin waves (2 spins and 18 couplings per cell, supercells of some thousands of spins): 15 s on 16 vCPUs (Intel Xeon).", "Together these used 60 vCPU-minutes."]}}